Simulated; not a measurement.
{"formula": "Bi2GeS4", "space_group": "R-3m", "property": "large polarons", "method": {"name": "r²SCAN+rVV10, by Fröhlich's model and Feynman's solution of it, from the band masses, the Born charges and the vibrations at Γ, with the response to a field in r²SCAN", "program": "dft", "known_error": "In our tests on six simple semiconductors and halides, the electrons' coupling lay within 20% of the value that follows from measurements in five (listed by Devreese, arXiv:cond-mat/0004497) and was half of it in CuCl (whose measured phonon we took from memory), and holes, edges of d or f bands and compounds of Pb, Bi or Po weren't tested."}, "notes": ["Spin–orbit coupling is left out. Where an edge is made of the levels of Bi, other than s levels, it can change that carrier's mass severalfold, and the other values change with the mass.", "Masses are in electron masses, at the polar phonons' energy from each band edge, and α is the Fröhlich coupling. The model leaves out short-range forces, which can trap a carrier whatever its α.", "Here k is in the reciprocal vectors of the cell that is given.", "The remaining notes are on the crystal's structure and ground state.", "The ground state's two gaps alone don't show whether spin–orbit coupling has inverted the bands.", "Without spin–orbit coupling, the gap in r²SCAN+rVV10 of a compound of Pb, Bi or Po can be far wider than the real one, as it is in PbTe and Bi₂Te₃.", "With spin–orbit coupling a gap in r²SCAN+rVV10 is usually too narrow, unless the bands are inverted, so it needn't be nearer the real one than the gap without."], "caution": "Some of these results are doubtful; see the notes after them.", "values": {"electron_frohlich_coupling": null, "electron_polaron_binding_meV": null, "electron_polaron_mass_m_e": null, "hole_frohlich_coupling": null, "hole_polaron_binding_meV": null, "hole_polaron_mass_m_e": null, "mean_longitudinal_polar_phonon_meV": null}, "structure": {"cell": {"a": 3.959, "c": 37.547}, "sites": [["Bi", "6c", 0, 0, 0.4238], ["Ge", "3a", 0, 0, 0], ["S", "6c", 0, 0, 0.1294], ["S", "6c", 0, 0, 0.2936]], "relaxed_in": "r²SCAN+rVV10", "starting_structure": "a calculated one, made by putting other elements into a structure from the Materials Project or the Crystallography Open Database and relaxing it with the learned potential PET-OMat"}, "ground_state": {"method": "r²SCAN+rVV10", "program": "dft", "energy_above_hull_meV_per_atom": 68, "magnetic_order": "none"}, "notes_on_the_results": {"notes": ["A vibration at Γ is imaginary, at 53i cm⁻¹, so the crystal would distort. That vibration's kinetic energy is 59% Ge and 41% S.", "ε∞ is 14.24. What follows is for the undistorted crystal, and leaves out any vibration that stays imaginary with the long wave's own field. By the others, 1/ε∞ − 1/ε₀, as a mean over directions, is 0.0967. The longitudinal polar modes that screen most lie between 1 and 32 meV. One mean stands for them only roughly. Of all this, only ε∞ counts as a value.", "Electrons, at the zone-boundary point k = (0, 0, 1.5): the conductivity mass is 0.24, and α uses ⟨√m⟩² = 0.30. Summed over the polar modes, α is 3.12, and with a mean phonon of 9 meV the length √(ħ/2mω) is 38.3 Å. The polaron is bound by 28.0 meV, and its mass is 0.47. By direction and band, the masses run from about 0.16 to 2.3 or more, so one mass stands for them only roughly. None of these numbers for the electrons counts as a value, since the crystal would distort.", "Holes, at a point near k = (0, 0.32, 1.32): the conductivity mass is 0.44, and α uses ⟨√m⟩² = 0.45. Summed over the polar modes, α is 2.40, and with a mean phonon of 13 meV the length √(ħ/2mω) is 25.5 Å. The polaron is bound by 32.2 meV, and its mass is 0.79. With the band's anisotropy, the coupling is taken to add to the polaron's mass as α = 2.81 would in a round band. None of these numbers for the holes counts as a value, since the crystal would distort, and since in r²SCAN+rVV10 another valley at the zone-boundary point k = (0, 0, 1.5), or a flat stretch of the band, lies within 0.05 eV of their edge, and the model leaves that out.", "With so narrow a calculated gap, ε∞ and a light band's mass can be far off, and the polarons' values with them.", "The remaining notes are on the crystal's structure and ground state.", "Another structure of this formula, one built by analogy with a form of PbBi₂S₄, in space group Pnma, lies 9 meV per atom below the crystal."]}, "run_times": {"this_property": ["r²SCAN+rVV10 finite-difference Γ-point phonons with their ground state (7 atoms, 128 k-points): 13 s on 16 vCPUs (AMD EPYC).", "r²SCAN DFPT permittivity and Born charges with their ground state (7 atoms, 128 k-points, 1,024-point k-mesh for the density and further k-points of its own for the field's response): 3.9 min on 4 vCPUs (Intel Xeon 6975P-C).", "r²SCAN+rVV10 single point with band energies, 5 runs (7 atoms, 64 k-points): from 5 s (bands at 1 k-point) to 9 s (bands at 56 k-points) on 4 vCPUs (AMD EPYC), summing to 32 s.", "r²SCAN+rVV10 single point with band energies (7 atoms, 64 k-points, bands at 197 k-points): 10 s on 16 vCPUs (AMD EPYC).", "Together these used 24 vCPU-minutes."]}}